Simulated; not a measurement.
{"formula": "LaMg2Ag2Sn2", "space_group": "R-3m", "property": "optical response and colour of a metal", "method": {"name": "r²SCAN", "program": "dft", "known_error": "In our tests on 21 metals, its reflectance near 633 nm missed the measured one by 4 percentage points in the median, but by 19 to 28 in copper, TiN and AuAl₂, and in an earlier test by 38 in VN."}, "notes": ["The spectrum is that of independent particles, without local fields or spin–orbit coupling. The free electrons' damping isn't calculated, but taken as 0.1 eV. The transitions between bands are smeared by 0.1 eV, and their lifetimes, which would smooth peaks and dips, are left out.", "A reflectance is a flat surface's at normal incidence, and the colour is that of its mirror reflection in daylight. They and ε are means over polarisations. The film is free-standing and has that mean ε, and the sunlight is AM1.5G. The sphere is far smaller than the wavelength, and a value for a range is a mean over photon energy.", "r²SCAN puts the filled d bands of Ag too high, so any transitions from them begin too low, in a true metal by some tenths of an eV. r²SCAN misplaces the f levels of La, so the transitions from or to them are unreliable.", "The lowest plasmon is taken as the first energy at which ε₁ rises through zero with an ε₂ under 2, or under 5 if that zero is sharp. The strongest peak of energy loss can lie far higher. Over 8 eV ε₁ often grazes zero, so the plasmon can be many eV wide, and another zero could have counted. Its energy hasn't been tested against measurement."], "structure": {"cell": {"a": 4.671, "c": 25.812}, "sites": [["La", "3a", 0, 0, 0], ["Mg", "6c", 0, 0, 0.139], ["Ag", "6c", 0, 0, 0.4421], ["Sn", "6c", 0, 0, 0.2589]], "relaxed_in": "r²SCAN", "starting_structure": "a calculated one from the Alexandria database"}, "values": {"unscreened_plasma_energy_of_free_electrons_eV": 4.01, "least_unscreened_plasma_energy_over_polarisations_eV": 3.95, "polarisation_of_plasmon_and_onset": "none, as they are those of the mean ε", "lowest_plasmon_eV": 11.98, "interband_onset_eV": null, "reflectance_percent": {"450 nm": 55, "550 nm": 49, "633 nm": 49, "650 nm": 49}, "permittivity_at_633_nm": {"ε1": 7.0, "ε2": 20}, "interband_ε2": {"0.5 eV": 6.1, "0.75 eV": 8.0, "1 eV": 12, "1.25 eV": 18, "1.5 eV": 20, "2 eV": 19, "3 eV": 20, "5 eV": 4.9}, "colour_CIELAB": {"L*": 76, "a*": 2, "b*": -5, "C*": 5}, "sunlight_absorbed_by_an_opaque_piece_percent": 49, "daylight_through_a_10_nm_film_percent": 22, "width_of_hyperbolic_range_eV": 0.0, "absorption_of_a_small_sphere_in_water_um2_per_um3": {"400 to 700 nm": 11, "700 to 1350 nm": 4.7}, "mean_interband_ε2_from_800_to_2500_nm": 13}, "ground_state": {"method": "r²SCAN", "program": "dft", "energy_above_hull_meV_per_atom": 14, "magnetic_order": "none"}, "notes_on_the_results": {"notes": ["The free electrons' plasma energy is 4.01 eV (3.9 across c and 4.1 along c). The mean ε₁ first rises through zero at 0.78 eV, but with an ε₂ of 12 that is too damped to count as a plasmon. The lowest zero that is sharp, or has little loss, is the plasmon at 11.98 eV.", "Up to 8 eV, the mean ε₂ of the transitions between bands has local peaks of 22 at 1.7 eV and 23 at 2.7 eV. It is already over 1 at 0.3 eV, the lowest energy that is looked at, so no onset is given. A clear window, in which it stays under 1 just above the plasmon, is looked for only where the plasmon lies under 5 eV.", "At 633 nm, depending on the polarisation, it reflects 52% across c and 44% along c, a contrast of 8 points.", "Between 0.5 and 5 eV, a small sphere of it in water absorbs with its most prominent peak at 0.77 eV, where its cross-section for each volume is 6.0 μm² per μm³ and ε is −7.1 + 11i for the polarisation that absorbs most. By 5 eV that cross-section has risen further, to 81. The sphere's plasmon needs ε₁ near −3.5 and a small ε₂.", "From 2.76 eV to 3.05 eV, ε₁ is negative for one polarisation and positive for another, and that is the widest of several such stretches. But to count as hyperbolic it has to be larger in size than ε₂ in both, and no such range is 0.05 eV wide. Within that stretch it comes nearest at 2.89 eV, where ε is −1.4 + 20i across c and 1.6 + 23i along c."]}, "run_times": {"this_property": ["r²SCAN single point with independent-particle optics (7 atoms, 400 k-points, 107 bands, k·p interpolation between the k-points): 97 s on 4 vCPUs (AMD EPYC)."]}}